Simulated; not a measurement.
{"material": "Si₀.₂₈₁₂₅Ge₀.₇₁₈₇₅/Si₀.₅₉₃₇₅Ge₀.₄₀₆₂₅ on Si(110)", "family": "junctions of silicon, germanium and tin", "design": {"substrate": "Si", "face": "110", "first": "Si0.28125Ge0.71875", "second": "Si0.59375Ge0.40625"}, "junction": "Si₀.₂₈₁₂₅Ge₀.₇₁₈₇₅/Si₀.₅₉₃₇₅Ge₀.₄₀₆₂₅ on Si(110)", "substrate": "Si", "face": "110", "method": "VASP. Each layer is strained to the substrate's lattice and relaxed in r²SCAN+rVV10. Its band edges are HSE06's, plus the shift that spin–orbit coupling gives the valence edge in r²SCAN. A superlattice of the two, relaxed in r²SCAN, lines them up. An alloy's conduction edge is the centre of its lowest unfolded valley. Its valence edge comes from the centre of its cell's three top levels, split again by the standard three-band formula, with its parents' calculated splitting under this strain and the cell's own strength of spin–orbit coupling.", "check_against_measurements": {"summary": "Against 19 measured junctions on (001), the barrier for holes missed by 0.10 eV on average, which passed narrowly. Most were measured by only one laboratory each, 17 have pure silicon as one side, and only three differ in tin, by up to 10%. The four barriers for electrons all join silicon to alloys with at most 35% germanium, so those in germanium-rich or tin alloys are unchecked, as are junctions of germanium with its tin alloys, the (110) face and the gaps.", "properties": {"barrier for holes": {"bar": "met", "least_change_taken_as_resolved": "0.2 eV"}, "barrier for electrons": {"bar": "missed, with only four measured junctions against the six needed, though those were 0.05 eV off on average", "least_change_taken_as_resolved": "0.2 eV"}}}, "limits": "The atoms are at rest and the interfaces abrupt. Each layer is taken as coherent and uniform, whether or not it could be grown so. This method's gaps are mostly too small, by up to about 0.3 eV in cubic III–V compounds, 0.5 in cubic II–VI ones and 0.9 in ZnO, so it can close a narrow gap that is really open. Against the centre of the top levels in cells of 256 atoms, in r²SCAN without spin–orbit coupling, an alloy's valence edge was mostly within 0.04 eV, but up to 0.12 too low in alloys of very unlike anions, whose highest, partly localised level lay up to 0.18 above it. The small cell also mixes the valleys, so the conduction edge can lie 0.3 eV above the cell's lowest level, and is then uncertain by about 0.1.", "definition": "A barrier is the step in energy that a carrier meets in passing from the first layer into the second, as the mean of the superlattice's two interfaces. For electrons it is the second layer's conduction edge less the first's, and for holes the first layer's valence edge less the second's.", "barriers_eV": {"HSE06": {"electrons": -0.026, "holes": 0.312}, "HSE06 with spin–orbit coupling": {"electrons": -0.026, "holes": 0.33}}, "alignment_as_calculated": "of type II, with electrons in the second layer and holes in the first, whose edges lie 0.44 eV apart, though its smaller barrier is near enough to zero for the method's error to change the type", "first_layer": {"material": "Si0.28125Ge0.71875", "cell": "one special quasirandom structure of 32 atoms", "unstrained_a_by_Vegards_law_A": 5.589, "mean_strain_in_plane_percent": -2.81, "strain_along_growth_axis_percent": 1.26, "mean_tensile_stress_in_plane_GPa": -5.5, "mean_bond_lengths_A": {"Ge–Ge": 2.407, "Si–Ge": 2.369, "Si–Si": 2.332}, "band_gap_eV": {"HSE06": 0.524, "HSE06 with spin–orbit coupling": 0.469}, "HSE06_valleys_above_conduction_edge_eV": {"X": [0.49, 0.48, 0.0], "Δ": [0.37, 0.36, 0.03], "L": [0.91, 0.92, 0.36, 0.38], "Γ": [1.39]}, "splitting_of_top_two_valence_bands_from_its_parents_under_this_strain_eV": 0.13, "small_cells_own_highest_level_above_the_valence_edge_eV": -0.004, "structure_before_relaxing": {"cell_A": [[7.682, 0.0, 0.0], [0.0, 10.864, 0.0], [0.0, 0.0, 8.04]], "symbols": ["Si", "Si", "Si", "Ge", "Ge", "Si", "Ge", "Ge", "Ge", "Si", "Ge", "Ge", "Ge", "Ge", "Ge", "Ge", "Ge", "Ge", "Ge", "Si", "Si", "Ge", "Ge", "Ge", "Ge", "Ge", "Ge", "Si", "Ge", "Ge", "Ge", "Si"], "positions_A": [[0.0, 0.0, 1.005], [0.0, 1.358, 3.015], [1.92, 2.716, 3.015], [1.92, 4.074, 1.005], [0.0, 0.0, 5.025], [0.0, 1.358, 7.035], [1.92, 2.716, 7.035], [1.92, 4.074, 5.025], [0.0, 5.432, 1.005], [0.0, 6.79, 3.015], [1.92, 8.148, 3.015], [1.92, 9.506, 1.005], [0.0, 5.432, 5.025], [0.0, 6.79, 7.035], [1.92, 8.148, 7.035], [1.92, 9.506, 5.025], [3.841, 0.0, 1.005], [3.841, 1.358, 3.015], [5.762, 2.716, 3.015], [5.762, 4.074, 1.005], [3.841, 0.0, 5.025], [3.841, 1.358, 7.035], [5.762, 2.716, 7.035], [5.762, 4.074, 5.025], [3.841, 5.432, 1.005], [3.841, 6.79, 3.015], [5.762, 8.148, 3.015], [5.762, 9.506, 1.005], [3.841, 5.432, 5.025], [3.841, 6.79, 7.035], [5.762, 8.148, 7.035], [5.762, 9.506, 5.025]]}, "structure_after_relaxing": {"cell_A": [[7.682, 0.0, 0.0], [0.0, 10.864, 0.0], [0.0, 0.0, 8.004]], "symbols": ["Si", "Si", "Si", "Ge", "Ge", "Si", "Ge", "Ge", "Ge", "Si", "Ge", "Ge", "Ge", "Ge", "Ge", "Ge", "Ge", "Ge", "Ge", "Si", "Si", "Ge", "Ge", "Ge", "Ge", "Ge", "Ge", "Si", "Ge", "Ge", "Ge", "Si"], "positions_A": [[-0.023, 0.041, 1.004], [0.011, 1.336, 2.973], [1.897, 2.683, 3.0], [1.913, 4.023, 1.032], [-0.027, 0.053, 5.0], [-0.011, 1.318, 7.032], [1.891, 2.695, 7.004], [1.903, 4.022, 4.97], [-0.024, 5.449, 1.032], [-0.014, 6.79, 3.001], [1.891, 8.154, 2.999], [1.882, 9.515, 1.004], [-0.0, 5.471, 4.97], [-0.009, 6.776, 7.003], [1.916, 8.174, 7.006], [1.932, 9.518, 4.999], [3.862, -0.006, 1.007], [3.829, 1.333, 3.024], [5.787, 2.722, 2.973], [5.769, 4.05, 1.006], [3.868, -0.002, 4.995], [3.853, 1.316, 6.981], [5.793, 2.729, 7.032], [5.778, 4.043, 4.999], [3.865, 5.415, 1.005], [3.854, 6.786, 2.995], [5.791, 8.208, 3.002], [5.796, 9.522, 1.007], [3.84, 5.434, 4.999], [3.851, 6.778, 7.011], [5.767, 8.225, 7.003], [5.753, 9.522, 4.996]]}}, "second_layer": {"material": "Si0.59375Ge0.40625", "cell": "one special quasirandom structure of 32 atoms", "unstrained_a_by_Vegards_law_A": 5.521, "mean_strain_in_plane_percent": -1.61, "strain_along_growth_axis_percent": 0.57, "mean_tensile_stress_in_plane_GPa": -3.1, "mean_bond_lengths_A": {"Ge–Ge": 2.411, "Si–Ge": 2.379, "Si–Si": 2.338}, "band_gap_eV": {"HSE06": 0.811, "HSE06 with spin–orbit coupling": 0.772}, "HSE06_valleys_above_conduction_edge_eV": {"Δ": [0.17, 0.16, 0.0], "X": [0.27, 0.27, 0.05], "L": [0.95, 0.92, 0.67, 0.66], "Γ": [1.94]}, "splitting_of_top_two_valence_bands_from_its_parents_under_this_strain_eV": 0.085, "small_cells_own_highest_level_above_the_valence_edge_eV": 0.003, "structure_before_relaxing": {"cell_A": [[7.682, 0.0, 0.0], [0.0, 10.864, 0.0], [0.0, 0.0, 7.884]], "symbols": ["Ge", "Si", "Si", "Si", "Ge", "Si", "Ge", "Si", "Ge", "Ge", "Si", "Si", "Si", "Ge", "Ge", "Ge", "Ge", "Si", "Si", "Si", "Si", "Si", "Si", "Ge", "Si", "Si", "Si", "Ge", "Si", "Ge", "Ge", "Si"], "positions_A": [[0.0, 0.0, 0.986], [0.0, 1.358, 2.957], [1.92, 2.716, 2.957], [1.92, 4.074, 0.986], [0.0, 0.0, 4.928], [0.0, 1.358, 6.899], [1.92, 2.716, 6.899], [1.92, 4.074, 4.928], [0.0, 5.432, 0.986], [0.0, 6.79, 2.957], [1.92, 8.148, 2.957], [1.92, 9.506, 0.986], [0.0, 5.432, 4.928], [0.0, 6.79, 6.899], [1.92, 8.148, 6.899], [1.92, 9.506, 4.928], [3.841, 0.0, 0.986], [3.841, 1.358, 2.957], [5.762, 2.716, 2.957], [5.762, 4.074, 0.986], [3.841, 0.0, 4.928], [3.841, 1.358, 6.899], [5.762, 2.716, 6.899], [5.762, 4.074, 4.928], [3.841, 5.432, 0.986], [3.841, 6.79, 2.957], [5.762, 8.148, 2.957], [5.762, 9.506, 0.986], [3.841, 5.432, 4.928], [3.841, 6.79, 6.899], [5.762, 8.148, 6.899], [5.762, 9.506, 4.928]]}, "structure_after_relaxing": {"cell_A": [[7.682, 0.0, 0.0], [0.0, 10.864, 0.0], [0.0, 0.0, 7.853]], "symbols": ["Ge", "Si", "Si", "Si", "Ge", "Si", "Ge", "Si", "Ge", "Ge", "Si", "Si", "Si", "Ge", "Ge", "Ge", "Ge", "Si", "Si", "Si", "Si", "Si", "Si", "Ge", "Si", "Si", "Si", "Ge", "Si", "Ge", "Ge", "Si"], "positions_A": [[0.026, 0.033, 0.996], [0.003, 1.405, 2.941], [1.929, 2.729, 2.955], [1.952, 4.051, 1.013], [-0.03, 0.041, 4.894], [-0.019, 1.374, 6.875], [1.932, 2.736, 6.861], [1.925, 4.077, 4.875], [-0.007, 5.388, 0.995], [-0.0, 6.801, 2.971], [1.952, 8.151, 2.924], [1.926, 9.494, 1.011], [0.024, 5.41, 4.894], [0.004, 6.749, 6.844], [1.929, 8.174, 6.894], [1.953, 9.52, 4.877], [3.816, 0.04, 0.992], [3.839, 1.379, 2.968], [5.755, 2.709, 2.924], [5.729, 4.029, 0.99], [3.869, 0.044, 4.897], [3.861, 1.348, 6.847], [5.751, 2.713, 6.892], [5.758, 4.055, 4.901], [3.848, 5.41, 1.018], [3.84, 6.773, 2.943], [5.729, 8.145, 2.977], [5.758, 9.484, 1.015], [3.817, 5.431, 4.873], [3.836, 6.719, 6.874], [5.752, 8.166, 6.836], [5.729, 9.515, 4.874]]}}, "superlattice_before_relaxing": {"cell_A": [[7.682, 0.0, 0.0], [0.0, 10.864, 0.0], [0.0, 0.0, 31.713]], "symbols": ["Si", "Si", "Si", "Ge", "Ge", "Si", "Ge", "Ge", "Ge", "Si", "Ge", "Ge", "Ge", "Ge", "Ge", "Ge", "Ge", "Ge", "Ge", "Si", "Si", "Ge", "Ge", "Ge", "Ge", "Ge", "Ge", "Si", "Ge", "Ge", "Ge", "Si", "Si", "Si", "Si", "Ge", "Ge", "Si", "Ge", "Ge", "Ge", "Si", "Ge", "Ge", "Ge", "Ge", "Ge", "Ge", "Ge", "Ge", "Ge", "Si", "Si", "Ge", "Ge", "Ge", "Ge", "Ge", "Ge", "Si", "Ge", "Ge", "Ge", "Si", "Ge", "Si", "Si", "Si", "Ge", "Si", "Ge", "Si", "Ge", "Ge", "Si", "Si", "Si", "Ge", "Ge", "Ge", "Ge", "Si", "Si", "Si", "Si", "Si", "Si", "Ge", "Si", "Si", "Si", "Ge", "Si", "Ge", "Ge", "Si", "Ge", "Si", "Si", "Si", "Ge", "Si", "Ge", "Si", "Ge", "Ge", "Si", "Si", "Si", "Ge", "Ge", "Ge", "Ge", "Si", "Si", "Si", "Si", "Si", "Si", "Ge", "Si", "Si", "Si", "Ge", "Si", "Ge", "Ge", "Si"], "positions_A": [[7.66, 0.041, 1.004], [0.011, 1.336, 2.973], [1.897, 2.683, 3.0], [1.913, 4.023, 1.032], [7.655, 0.053, 5.0], [7.671, 1.318, 7.032], [1.891, 2.695, 7.004], [1.903, 4.022, 4.97], [7.658, 5.449, 1.032], [7.668, 6.79, 3.001], [1.891, 8.154, 2.999], [1.882, 9.515, 1.004], [7.682, 5.471, 4.97], [7.673, 6.776, 7.003], [1.916, 8.174, 7.006], [1.932, 9.518, 4.999], [3.862, 10.858, 1.007], [3.829, 1.333, 3.024], [5.787, 2.722, 2.973], [5.769, 4.05, 1.006], [3.868, 10.862, 4.995], [3.853, 1.316, 6.981], [5.793, 2.729, 7.032], [5.778, 4.043, 4.999], [3.865, 5.415, 1.005], [3.854, 6.786, 2.995], [5.791, 8.208, 3.002], [5.796, 9.522, 1.007], [3.84, 5.434, 4.999], [3.851, 6.778, 7.011], [5.767, 8.225, 7.003], [5.753, 9.522, 4.996], [7.66, 0.041, 9.007], [0.011, 1.336, 10.977], [1.897, 2.683, 11.004], [1.913, 4.023, 9.036], [7.655, 0.053, 13.004], [7.671, 1.318, 15.036], [1.891, 2.695, 15.008], [1.903, 4.022, 12.974], [7.658, 5.449, 9.036], [7.668, 6.79, 11.005], [1.891, 8.154, 11.003], [1.882, 9.515, 9.008], [7.682, 5.471, 12.973], [7.673, 6.776, 15.007], [1.916, 8.174, 15.01], [1.932, 9.518, 13.003], [3.862, 10.858, 9.011], [3.829, 1.333, 11.028], [5.787, 2.722, 10.977], [5.769, 4.05, 9.009], [3.868, 10.862, 12.999], [3.853, 1.316, 14.984], [5.793, 2.729, 15.036], [5.778, 4.043, 13.002], [3.865, 5.415, 9.009], [3.854, 6.786, 10.999], [5.791, 8.208, 11.005], [5.796, 9.522, 9.01], [3.84, 5.434, 13.002], [3.851, 6.778, 15.015], [5.767, 8.225, 15.007], [5.753, 9.522, 13.0], [0.026, 0.033, 17.004], [0.003, 1.405, 18.949], [1.929, 2.729, 18.962], [1.952, 4.051, 17.021], [7.652, 0.041, 20.902], [7.663, 1.374, 22.883], [1.932, 2.736, 22.868], [1.925, 4.077, 20.883], [7.675, 5.388, 17.002], [7.682, 6.801, 18.979], [1.952, 8.151, 18.932], [1.926, 9.494, 17.019], [0.024, 5.41, 20.902], [0.004, 6.749, 22.852], [1.929, 8.174, 22.901], [1.953, 9.52, 20.885], [3.816, 0.04, 17.0], [3.839, 1.379, 18.976], [5.755, 2.709, 18.932], [5.729, 4.029, 16.998], [3.869, 0.044, 20.904], [3.861, 1.348, 22.855], [5.751, 2.713, 22.9], [5.758, 4.055, 20.908], [3.848, 5.41, 17.026], [3.84, 6.773, 18.95], [5.729, 8.145, 18.985], [5.758, 9.484, 17.022], [3.817, 5.431, 20.88], [3.836, 6.719, 22.882], [5.752, 8.166, 22.843], [5.729, 9.515, 20.882], [0.026, 0.033, 24.856], [0.003, 1.405, 26.801], [1.929, 2.729, 26.815], [1.952, 4.051, 24.874], [7.652, 0.041, 28.754], [7.663, 1.374, 30.736], [1.932, 2.736, 30.721], [1.925, 4.077, 28.736], [7.675, 5.388, 24.855], [7.682, 6.801, 26.831], [1.952, 8.151, 26.785], [1.926, 9.494, 24.871], [0.024, 5.41, 28.754], [0.004, 6.749, 30.705], [1.929, 8.174, 30.754], [1.953, 9.52, 28.738], [3.816, 0.04, 24.852], [3.839, 1.379, 26.829], [5.755, 2.709, 26.785], [5.729, 4.029, 24.85], [3.869, 0.044, 28.757], [3.861, 1.348, 30.708], [5.751, 2.713, 30.752], [5.758, 4.055, 28.761], [3.848, 5.41, 24.879], [3.84, 6.773, 26.803], [5.729, 8.145, 26.837], [5.758, 9.484, 24.875], [3.817, 5.431, 28.733], [3.836, 6.719, 30.735], [5.752, 8.166, 30.696], [5.729, 9.515, 28.734]]}, "superlattice_after_relaxing": {"cell_A": [[7.682, 0.0, 0.0], [0.0, 10.864, 0.0], [0.0, 0.0, 31.713]], "symbols": ["Si", "Si", "Si", "Ge", "Ge", "Si", "Ge", "Ge", "Ge", "Si", "Ge", "Ge", "Ge", "Ge", "Ge", "Ge", "Ge", "Ge", "Ge", "Si", "Si", "Ge", "Ge", "Ge", "Ge", "Ge", "Ge", "Si", "Ge", "Ge", "Ge", "Si", "Si", "Si", "Si", "Ge", "Ge", "Si", "Ge", "Ge", "Ge", "Si", "Ge", "Ge", "Ge", "Ge", "Ge", "Ge", "Ge", "Ge", "Ge", "Si", "Si", "Ge", "Ge", "Ge", "Ge", "Ge", "Ge", "Si", "Ge", "Ge", "Ge", "Si", "Ge", "Si", "Si", "Si", "Ge", "Si", "Ge", "Si", "Ge", "Ge", "Si", "Si", "Si", "Ge", "Ge", "Ge", "Ge", "Si", "Si", "Si", "Si", "Si", "Si", "Ge", "Si", "Si", "Si", "Ge", "Si", "Ge", "Ge", "Si", "Ge", "Si", "Si", "Si", "Ge", "Si", "Ge", "Si", "Ge", "Ge", "Si", "Si", "Si", "Ge", "Ge", "Ge", "Ge", "Si", "Si", "Si", "Si", "Si", "Si", "Ge", "Si", "Si", "Si", "Ge", "Si", "Ge", "Ge", "Si"], "positions_A": [[7.656, 0.054, 1.005], [0.01, 1.33, 2.981], [1.895, 2.675, 3.002], [1.913, 4.014, 1.037], [7.653, 0.049, 5.003], [7.67, 1.317, 7.03], [1.889, 2.696, 7.0], [1.902, 4.023, 4.965], [7.652, 5.434, 1.036], [7.664, 6.791, 2.991], [1.891, 8.159, 2.982], [1.884, 9.53, 0.987], [7.681, 5.476, 4.962], [7.672, 6.773, 7.0], [1.916, 8.172, 7.008], [1.931, 9.512, 4.996], [3.866, 10.886, 0.97], [3.829, 1.326, 3.017], [5.786, 2.716, 2.967], [5.768, 4.02, 0.98], [3.867, 10.857, 4.99], [3.852, 1.315, 6.974], [5.792, 2.73, 7.028], [5.777, 4.045, 4.99], [3.869, 5.401, 1.0], [3.857, 6.787, 2.982], [5.79, 8.216, 2.997], [5.794, 9.529, 1.002], [3.839, 5.437, 4.991], [3.85, 6.774, 7.011], [5.765, 8.222, 7.001], [5.751, 9.519, 4.996], [7.658, 0.04, 9.002], [0.01, 1.329, 10.97], [1.894, 2.674, 11.002], [1.913, 4.02, 9.037], [7.658, 0.059, 13.002], [7.685, 1.346, 15.017], [1.904, 2.733, 15.027], [1.902, 4.018, 12.965], [7.657, 5.446, 9.033], [7.665, 6.79, 10.997], [1.888, 8.154, 11.013], [1.881, 9.514, 9.012], [7.686, 5.474, 12.963], [7.685, 6.772, 15.0], [1.928, 8.186, 15.051], [1.931, 9.513, 13.021], [3.863, 10.858, 9.007], [3.828, 1.329, 11.028], [5.788, 2.719, 10.978], [5.768, 4.048, 9.009], [3.864, 10.858, 13.001], [3.84, 1.311, 14.984], [5.78, 2.725, 15.045], [5.779, 4.041, 13.007], [3.865, 5.415, 9.015], [3.856, 6.79, 11.007], [5.793, 8.214, 11.001], [5.796, 9.522, 9.004], [3.835, 5.428, 13.005], [3.838, 6.74, 15.043], [5.753, 8.184, 14.975], [5.752, 9.523, 12.998], [0.029, 0.025, 17.003], [0.004, 1.41, 18.941], [1.928, 2.735, 18.96], [1.951, 4.058, 17.018], [7.652, 0.046, 20.898], [7.662, 1.375, 22.885], [1.931, 2.734, 22.87], [1.926, 4.073, 20.886], [7.678, 5.401, 17.001], [7.685, 6.799, 18.989], [1.951, 8.147, 18.947], [1.923, 9.484, 17.035], [0.025, 5.404, 20.908], [0.005, 6.751, 22.854], [1.93, 8.177, 22.9], [1.955, 9.528, 20.888], [3.813, 0.017, 17.036], [3.839, 1.388, 18.985], [5.756, 2.714, 18.937], [5.731, 4.057, 17.024], [3.87, 0.052, 20.911], [3.863, 1.351, 22.862], [5.752, 2.712, 22.906], [5.759, 4.052, 20.916], [3.845, 5.421, 17.031], [3.839, 6.771, 18.961], [5.731, 8.139, 18.987], [5.76, 9.481, 17.025], [3.818, 5.425, 20.886], [3.837, 6.721, 22.882], [5.752, 8.17, 22.845], [5.729, 9.519, 20.881], [0.027, 0.037, 24.863], [0.005, 1.412, 26.809], [1.93, 2.737, 26.816], [1.952, 4.052, 24.872], [7.649, 0.037, 28.755], [7.649, 1.349, 30.755], [1.918, 2.699, 30.703], [1.925, 4.077, 28.743], [7.676, 5.391, 24.859], [7.684, 6.8, 26.84], [1.954, 8.151, 26.777], [1.926, 9.497, 24.869], [0.02, 5.407, 28.764], [-0.008, 6.751, 30.713], [1.917, 8.163, 30.714], [1.955, 9.529, 28.72], [3.817, 0.041, 24.857], [3.839, 1.385, 26.829], [5.755, 2.711, 26.782], [5.731, 4.031, 24.851], [3.874, 0.051, 28.756], [3.875, 1.356, 30.707], [5.764, 2.716, 30.743], [5.758, 4.055, 28.755], [3.848, 5.407, 24.874], [3.839, 6.767, 26.796], [5.728, 8.139, 26.843], [5.759, 9.485, 24.882], [3.822, 5.433, 28.729], [3.849, 6.757, 30.707], [5.765, 8.207, 30.728], [5.729, 9.516, 28.736]]}, "run_times": ["r²SCAN+rVV10 relaxation of a strained layer in VASP, 2 runs (32 atoms): 766 to 1,682 s each on 16 vCPUs (AMD EPYC, Intel Xeon).", "r²SCAN and HSE06 levels of a strained layer in VASP, 2 runs (32 atoms): 1,350 to 3,248 s each on 16 vCPUs (AMD EPYC).", "r²SCAN levels of a strained layer, without and with spin–orbit coupling, in VASP, 2 runs (32 atoms): 362 to 1,026 s each on 16 vCPUs (AMD EPYC).", "r²SCAN relaxation of the superlattice in VASP (128 atoms): 2,507 s on 60 vCPUs (Intel Xeon)."]}